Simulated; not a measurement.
{"molecule": "CrF4", "what": "The cross section and rate for the ionisation of chromium tetrafluoride by electrons, with its polarisability, in the gas", "formula": "CrF4", "about": "Each species is calculated as one molecule in vacuum, in its lowest form found. Molecules are chosen to fill series, and some have never been made.", "series": ["The ions of MF4, in the gas", "The ions of CrX4, in the gas", "The ions of CrFₙ, in the gas"], "method": {"structure": "The lowest form found of the neutral, a triplet, from starts that the learned potential OrbMol-v2 proposed. It was relaxed in ωB97X-D3(BJ), in PySCF.", "cross_section": "The binary-encounter-Bethe (BEB) model of Kim and Rudd (Phys. Rev. A 50, 3954), a formula with no fitted constant, on the binding and kinetic energies of Hartree–Fock orbitals from PySCF 2.15.1. Those are in def2-TZVP. The level with the largest share (71%) of the orbital that ωB97X-D3(BJ)'s ion lacks is moved to ωB97M-V's vertical ionisation energy, as is any that lies above that, and the others keep Hartree–Fock's energies, which are often too deep. The rates depend strongly on those levels, so they're rougher than the peak. It's the total over all the ions that a collision gives, but leaves out excitation followed by autoionisation. Orbitals of like energies are listed together. Atoms beyond Ne have that basis uncontracted, and SBKJC core potentials, after Huo and Kim (Chem. Phys. Lett. 319, 576). Ionisation from those cores is left out.", "on_G₀W₀'s_levels": "The same sum, on ωB97X-D3(BJ)'s orbitals in that basis, with their binding energies from PySCF's G₀W₀ (density-fitted, by analytic continuation), and with no level moved. Each estimates a band of the photoelectron spectrum, without spin–orbit coupling, though beyond about 20 eV a real band often breaks up into satellites. Levels that DFT puts deeper than 40 eV only keep DFT's energies, and are marked so. A level's make-up is Löwdin's, in the free atoms' orbitals. Each spin has levels of its own, which only roughly stand for the ion's multiplets.", "dipole_and_polarisability": "ωB97M-V without its VV10 term, in PySCF, with all electrons in x2c-TZVPPall and diffuse functions. The polarisability is the electronic part alone, from the dipole in small static fields."}, "checks_against_measurements": ["On 1 measured peak cross section of a transition metal's compound, BEB on Hartree–Fock's levels is off by 0.30 Å² (2.0%), but that is too few to judge. BEB on G₀W₀'s levels is off by 9.7%.", "The rates, and the cross sections away from the peak, aren't checked.", "On 23 measured first photoelectron bands of transition metals' compounds (mostly closed shells), G₀W₀ is off by a mean of 0.25 eV (2.6%) and at most 0.7 eV, which passes the limit of 5% that was set beforehand. Their deeper levels aren't checked.", "On 16 measured polarisabilities (of hydrides, halides, three metallocenes and OsO4), ωB97M-V is off by a mean of 0.31 Å³ (3.6%), which passes the limit of 6% that was set beforehand, as do its trends. It had no case like this one, so this counts as unchecked."], "doubts": ["Some of these results are doubtful; see the notes after them."], "vertical_ionisation_energy_eV": {"ωB97M-V": 12.62, "PBE0-D3(BJ)": 12.42, "r²SCAN-D4": 11.61, "B2GP-PLYP-D3(BJ)": 11.77, "CCSD(T)": 12.09}, "Hartree–Fock_orbitals_[binding_eV,kinetic_eV,electrons]": [[17.7, 115.2, 2, "moved to the ionisation energy"], [18.1, 86.3, 3], [18.5, 87.3, 3], [19.1, 82.0, 6], [19.5, 79.3, 3], [20.1, 87.9, 7], [24.5, 145.6, 2], [43.7, 107.5, 8], [66.6, 84.3, 3], [72.8, 86.2, 3], [102.6, 46.5, 1], [107.8, 47.0, 1], [716.6, 1013.4, 8]], "BEB_cross_section_Å²": {"15 eV": 0.0759, "20 eV": 0.369, "30 eV": 2.24, "50 eV": 4.49, "70 eV": 5.57, "100 eV": 6.22, "200 eV": 6.05, "500 eV": 4.19, "1000 eV": 2.72}, "its_peak": {"eV": 130, "Å²": 6.36}, "BEB_rate_coefficient_for_Maxwellian_electrons_m³_per_s": {"kT = 2 eV": {"value": 1.2e-17, "with_the_methods'_highest_and_lowest_ionisation_energies": [1.2e-17, 1.9e-17]}, "kT = 3 eV": {"value": 1.8e-16, "with_the_methods'_highest_and_lowest_ionisation_energies": [1.8e-16, 2.4e-16]}, "kT = 5 eV": {"value": 2.3e-15, "with_the_methods'_highest_and_lowest_ionisation_energies": [2.3e-15, 2.6e-15]}, "kT = 10 eV": {"value": 2.1e-14, "with_the_methods'_highest_and_lowest_ionisation_energies": [2.1e-14, 2.2e-14]}}, "on_G₀W₀'s_levels": {"G₀W₀_levels_[binding_eV,kinetic_eV,electrons,make-up]": [[12.8, 150.7, 2, "52% F 2p, 42% Cr 3d"], [15.5, 88.8, 3, "100% F 2p"], [15.8, 89.4, 3, "100% F 2p"], [16.5, 82.8, 6, "98% F 2p"], [17.1, 82.6, 4, "88% F 2p"], [17.6, 95.0, 6, "75% F 2p, 21% Cr 3d"], [18.0, 104.4, 2, "51% Cr 3d, 47% F 2p"], [37.2, 109.4, 8, "92% F 2s"], [57.3, 83.0, 3, "98% Cr 3p", "DFT's"], [59.9, 84.3, 3, "98% Cr 3p", "DFT's"], [87.4, 45.7, 1, "98% Cr 3s", "DFT's"], [89.9, 46.1, 1, "98% Cr 3s", "DFT's"], [674.9, 1012.9, 8, "100% F 1s", "DFT's"]], "BEB_cross_section_Å²": {"15 eV": 0.0555, "20 eV": 1.01, "30 eV": 3.36, "50 eV": 5.95, "70 eV": 7.12, "100 eV": 7.77, "200 eV": 7.35, "500 eV": 5.01, "1000 eV": 3.23}, "its_peak": {"eV": 121, "Å²": 7.86}, "BEB_rate_coefficient_for_Maxwellian_electrons_m³_per_s": {"kT = 2 eV": 1.9e-17, "kT = 3 eV": 3.3e-16, "kT = 5 eV": 3.9e-15, "kT = 10 eV": 3.1e-14}, "agreement": "Its first level, at 12.77 eV, is 1% above ωB97M-V's vertical ionisation energy. Its peak is 24% above that on Hartree–Fock's levels, and its rate at kT = 3 eV is 79% above theirs."}, "in_ωB97M-V": {"dipole_moment_D": 0.01, "mean_polarisability_Å³": 5.04}, "atoms_in_ωB97X-D3(BJ)_Å": "Cr 0.000 0.000 0.000; F 0.316 -1.562 -0.591; F -1.662 0.160 0.318; F 0.463 1.151 -1.162; F 0.879 0.254 1.433", "notes_on_the_results": {"doubts": ["ωB97M-V is 0.53 eV from CCSD(T) for the vertical ionisation energy, so the main value is unsure.", "CCSD(T) is unsure, since its triples move it by 1.58 eV for the vertical ionisation energy."]}, "run_times": ["ωB97X-D3(BJ) relaxations of a neutral species, with its vibrations, and its single points in four functionals and with spin–orbit coupling, and its ions at that structure, its Hartree–Fock orbitals and its dipole in small fields, in PySCF (5 atoms): 799 s on 4 vCPUs (AMD EPYC).", "ωB97X-D3(BJ) single points of a neutral and its cation, with the neutral's Hartree–Fock orbitals and G0W0 levels, in PySCF (5 atoms): 84 s on 4 vCPUs (AMD EPYC)."]}